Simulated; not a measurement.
{"formula": "Ca2RuO4", "space_group": "Pbca", "property": "core-level shift in X-ray photoemission", "of": {"line": "Ca 2p", "reference": "calcium, in space group 225"}, "method": {"name": "r²SCAN without spin–orbit coupling, with a core electron taken out of one atom in a supercell of 112 atoms, and the valence electrons relaxed (ΔSCF). Our own script subtracts the reference crystal's result", "program": "VASP 6.6.1, with our DFT code and pydefect 0.10.1 for a charged supercell's images", "known_error": "Our only tests on magnets were ten lines of Fe, Co, Ni, NiO, Co₃Sn₂S₂, CuBi₂O₄ and VN (to which r²SCAN gives moments), of which divalent Cu's lay 1.5 eV below the measured one, and the others from 0.7 below to 0.4 above, while in ionic oxides without moments most lines were about 1 eV too high."}, "notes": ["The hole leaves the supercell charged. The screening part includes a correction of +0.30 eV for its periodic images, with the electrons' permittivity of 5.4 to 6.6 that our DFT code gives in PBEsol+U.", "Counted from the valence band's top, as the known error's measurements of such crystals are too, a shift tells as much of that top as of the atom's charge. Counted from the Fermi level, as most spectra are, the line would lie higher by up to that top's real distance from the conduction band. The top is r²SCAN's, whose error differs between kinds of state, so a small shift between two crystals with unlike tops may be the functional's.", "A positive shift is a higher binding energy than the reference's. The initial-state part is from the level's depth in the ground state, and the screening part is positive where the hole is screened less well than in the reference. Satellites, vibrations and surfaces are left out.", "The level's depth is from the crystal's own cell, and the screening part from two runs of the supercell with the same settings, with the hole and without. There the hole's atom is a species of its own, and the others may have softer PAW files.", "The reference was calculated at its measured structure.", "The remaining notes are on the crystal's structure and ground state.", "r²SCAN can choose the wrong magnetic order, or give one to a crystal that really has none."], "caution": "Some of these results are doubtful; see the notes after them.", "structure": {"cell": {"a": 5.355, "b": 5.73, "c": 11.631}, "sites": [["Ca", "8c", -0.0004, 0.0677, 0.3532], ["Ru", "4a", 0, 0, 0], ["O", "8c", 0.0754, 0.0247, 0.8357], ["O", "8c", 0.1897, 0.1965, 0.5295]], "relaxed_in": "r²SCAN", "starting_structure": "a measured one from the Crystallography Open Database"}, "values": {"binding_energy_shift_eV": null, "counted_from": "the valence band's top", "reference_counted_from": "the Fermi level"}, "ground_state": {"method": "r²SCAN", "program": "our DFT code", "energy_above_hull_meV_per_atom": 21, "magnetic_order": "antiferromagnetic"}, "notes_on_the_results": {"notes": ["Without any hole, VASP's electrons ended with other moments or a much narrower gap, and so not in the crystal's own state. These numbers are that other state's, and aren't counted as this crystal's values.", "These are the figures that aren't counted. Ca: 345.27 eV, which is 0.93 lower than in calcium: −3.09 from the level's depth in the ground state, and +2.16 from the screening of the hole.", "The spins were started in the crystal's antiferromagnetic order. The reference, calcium, is calculated with no moments allowed, so any shift includes what the moments themselves do.", "The remaining notes are on the crystal's structure and ground state.", "Without a U, the gap in r²SCAN of a compound with moments on an open d shell can be several times too narrow.", "The ground state leaves out spin–orbit coupling, which is strong on Ru, and can change or remove the moments, and with them the order and any gap."]}, "run_times": {"this_property": ["Our DFT code, PBEsol+U DFPT permittivity and Born charges with their ground state (28 atoms, 100 k-points, 400-point k-mesh for the field's response in a reduced basis, spin-polarised): 8.8 min on 32 vCPUs (AMD EPYC).", "pydefect, image-charge correction: 1 s on 4 vCPUs (Intel Xeon).", "Its runs, timed or not, include those on its reference."]}}